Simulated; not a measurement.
{"material": "amorphous SiO₂", "defect": "Si in place of O", "method": "These results are calculated by density functional theory, in the hybrid HSE06 unless a key names another functional. The film is modelled by 6 periodic cells, with no surface, which were chosen from 12 for a low energy, a wide gap and few dangling bonds. First the learned potential PET-MAD-S 1.6 quenched them from the melt at about 80 K/ps, with springs to keep hot anions from pairing. r²SCAN then aged each by keeping whichever of over 100 local disturbances lowered it, and r²SCAN+rVV10 relaxed it to zero stress. Plain r²SCAN then relaxed its atoms once more. Each site is a random O atom of a cell. The film only relaxes about the defect, and isn't melted or annealed with it, so an impurity that was there during growth may be bonded otherwise. Our plane-wave PAW DFT code relaxed each charge at fixed volume and spin, first in r²SCAN (500 eV) from distorted starts and from the neighbouring charges' structures, and then in HSE06 (450 eV) from the best of those, at the k-point (¼, ¼, ¼), with Γ too for the band edges. Spin–orbit coupling and zero-point motion are left out. Charged cells have Kumagai and Oba's correction, and vertical levels that of Gake et al., both in our own code, with the film's dielectric constants from perturbation theory in r²SCAN, at Γ in one to three of its cells.", "known_error": "In our tests, mostly on vacancies, H and main-group guests in oxides and nitrides, a site's thermodynamic level in HSE06 moved by 0.05 eV in VASP at the same structures (root mean square), by 0.2 in a cell four times as large, and by 0.2 with 60% more starts, which moved a mean of six sites by 0.1. Most hardly moved, and a few by 1 eV or more. Those starts moved HSE06's vertical levels by 0.4 eV, and formation energies in both HSE06 and r²SCAN by 0.2, apart from two sites in Si₃N₄. Where we compared them, HSE06's gaps of such cells lay from about 1.5 eV under measured ones (SiO₂ and AlN) to about 1 over (Nb₂O₅), so whether a level near an edge is in a real film's gap isn't settled.", "check_against_measurements": "In HSE06, eleven vertical levels in amorphous oxides were 0.9 eV from measured absorption, photoemission and detrapping energies (root mean square), which misses our bar of 0.6, though an absorption also has the attraction that these leave out. The error in a change was 1.2 eV, against 2.1 for predicting none. HSE06's thermodynamic levels in two silicate glasses failed against redox potentials in melts: under 80% of pairs were in order, and changes were worse than predicting none. A melt compensates each charge and these cells don't, and the errors follow the defect's charge, by about 1 eV for each unit.", "warnings": ["Some of these results are doubtful; see the notes after them."], "definitions": "A level is the Fermi level at which two relaxed charges are equal in energy, whatever barrier lies between them. A vertical level keeps the atoms of its first charge, and has no attraction between electron and hole. Each method's edges are its own highest filled and lowest empty levels of the same cell with nothing added. They can be tail states, and they and the film's own traps can lie on the miscoordinated atoms that a fast quench leaves. U is the level at which a charge gains an electron less that at which it loses one. It is given only at sites where every carrier is on or beside the defect, so its mean needn't be the difference of the mean levels. A carrier counts as spread if under about half of it lies in a sphere of 15 atoms' volume. So small a cell can't hold a shallow, hydrogen-like state. A state with no unpaired electron is spin-restricted. Each method has its own state of each charge, which is the lowest that it found, except that one with a spread carrier has to be 0.7 eV lower to count, and one with a carrier trapped elsewhere 0.5 eV. Charges that weren't tried can be lower, as the film itself can trap further carriers. A bond is any contact within 0.45 Å of the covalent radii's sum that no third atom bridges at over 80°. Formation energies have the Fermi level at the method's own valence edge, and exchange atoms with Si and O₂ molecules. They leave out what the glass itself gained, where undoing the defect shows a gain. An atom's spin or share is that in its Voronoi cell.", "charges_tried": ["+2", "+1", "0", "−1", "−2"], "site": "2 of 6", "place_angstrom": [4.86, 1.62, 11.24], "bonds_of_the_O_that_was_there_in_r2scan": "Si at 1.62, Si at 1.62 Å", "the_host_cells_atoms_by_number_of_bonds_in_r2scan": {"O": {"2": 72}, "Si": {"4": 36}}, "structure_before_relaxing_made_from_the_r2scan_host": {"lattice_angstrom": [[11.727, 0.015, -0.007], [0.015, 11.403, 0.171], [-0.007, 0.171, 11.573]], "positions_angstrom": {"O1": [3.82, 2.45, 1.67], "O2": [5.85, 9.45, 1.54], "O3": [7.17, 10.68, 3.38], "O4": [0.85, 3.22, 7.81], "O5": [8.36, 8.76, 2.03], "O6": [6.43, 3.31, 5.99], "O7": [9.11, 4.17, 11.43], "O8": [11.18, 3.27, 10.03], "O9": [3.22, 9.47, 1.35], "O10": [8.32, 3.77, 4.19], "O11": [1.16, 5.36, 11.24], "O12": [7.91, 1.78, 7.53], "O13": [8.79, 6.46, 0.84], "O14": [11.63, 5.28, 2.88], "O15": [5.78, 6.83, 11.23], "O16": [3.09, 5.37, 9.44], "O17": [7.32, 2.04, 10.7], "O18": [3.64, 5.29, 0.4], "O19": [8.17, 5.28, 6.36], "O20": [9.35, 11.15, 6.89], "O21": [2.46, 0.52, 0.26], "O22": [4.16, 6.84, 4.23], "O23": [1.59, 3.27, 2.78], "O24": [9.71, 1.6, 11.51], "O25": [4.35, 0.02, 2.32], "O26": [10.11, 4.2, 7.78], "O27": [1.82, 3.36, 5.32], "O28": [9.74, 2.1, 5.67], "O29": [3.39, 2.97, 7.4], "O30": [10.5, 1.63, 8.13], "O31": [2.71, 7.66, 7.98], "O32": [7.91, 6.12, 9.99], "O33": [2.26, 5.29, 6.94], "O34": [10.15, 9.5, 11.03], "O35": [11.37, 3.28, 1.02], "O36": [10.45, 6.17, 10.46], "O37": [9.48, 6.71, 3.33], "O38": [6.07, 1.78, 3.05], "O39": [0.41, 8.67, 6.94], "O40": [2.91, 10.07, 10.35], "O41": [8.49, 11.21, 10.05], "O42": [2.39, 10.21, 7.74], "O43": [5.48, 5.63, 2.1], "O44": [10.49, 5.0, 5.21], "O45": [3.56, 0.79, 8.89], "O46": [9.61, 8.83, 5.98], "O47": [8.69, 1.38, 3.32], "O48": [3.83, 4.37, 3.79], "O49": [10.86, 8.05, 1.54], "O50": [5.88, 4.16, 11.47], "O51": [2.65, 8.63, 5.55], "O52": [0.72, 6.24, 8.84], "O53": [0.58, 7.9, 10.9], "O54": [0.8, 9.96, 0.5], "O55": [4.88, 9.89, 8.46], "O56": [7.2, 9.56, 7.13], "O57": [11.51, 7.32, 4.8], "O58": [6.25, 5.4, 4.52], "O59": [7.83, 11.16, 0.94], "O60": [7.63, 8.71, 10.56], "O61": [7.03, 0.81, 5.27], "O62": [10.34, 6.71, 7.13], "O63": [10.8, 2.86, 3.47], "O64": [5.33, 1.24, 7.14], "O65": [3.54, 1.84, 4.09], "O66": [5.32, 2.93, 9.14], "O67": [4.46, 9.29, 3.81], "O68": [5.12, 8.33, 6.26], "O69": [9.31, 9.15, 8.58], "O70": [6.15, 7.63, 8.66], "O71": [2.7, 3.19, 10.94], "Si72": [8.33, 0.85, 11.11], "Si73": [0.28, 6.41, 10.38], "Si74": [0.06, 3.68, 2.53], "Si75": [5.88, 2.74, 10.65], "Si76": [4.47, 9.85, 2.3], "Si77": [10.8, 6.07, 4.03], "Si78": [5.82, 8.86, 7.63], "Si79": [11.47, 8.79, 0.22], "Si80": [9.37, 1.3, 7.03], "Si81": [6.67, 1.8, 6.49], "Si82": [3.46, 10.57, 8.91], "Si83": [10.33, 3.1, 11.4], "Si84": [8.88, 9.63, 10.06], "Si85": [6.84, 7.34, 10.1], "Si86": [11.11, 3.1, 8.43], "Si87": [3.4, 1.83, 0.23], "Si88": [8.82, 9.66, 7.13], "Si89": [2.02, 8.8, 7.04], "Si90": [7.33, 9.98, 1.93], "Si91": [4.92, 5.55, 3.63], "Si92": [2.36, 10.31, 0.25], "Si93": [4.12, 8.26, 4.99], "Si94": [10.93, 7.91, 6.2], "Si95": [4.49, 1.52, 2.82], "Si96": [7.23, 0.81, 3.68], "Si97": [7.3, 4.45, 5.26], "Si98": [9.41, 2.56, 4.17], "Si99": [9.04, 5.75, 11.09], "Si100": [2.69, 3.24, 3.97], "Si101": [2.24, 6.15, 8.3], "Si102": [2.64, 4.81, 10.9], "Si103": [4.38, 2.0, 8.19], "Si104": [9.36, 7.51, 1.93], "Si105": [5.25, 5.38, 0.51], "Si106": [9.77, 5.28, 6.65], "Si107": [2.07, 3.68, 6.87], "Si108": [4.86, 1.62, 11.24]}}, "gap_in_hse06_ev": 7.51, "gap_in_r2scan_ev": 6.36, "levels": [{"charges": "+2/+1", "above_valence_edge_in_hse06_ev": 2.74, "below_conduction_edge_in_hse06_ev": 4.77, "above_valence_edge_in_r2scan_ev": 1.74}, {"charges": "+1/0", "above_valence_edge_in_hse06_ev": 4.09, "below_conduction_edge_in_hse06_ev": 3.42, "above_valence_edge_in_r2scan_ev": 3.26}, {"charges": "0/−1", "above_valence_edge_in_hse06_ev": 6.64, "below_conduction_edge_in_hse06_ev": 0.87, "above_valence_edge_in_r2scan_ev": 5.63}, {"charges": "−1/−2", "above_valence_edge_in_hse06_ev": 6.48, "below_conduction_edge_in_hse06_ev": 1.03, "above_valence_edge_in_r2scan_ev": 5.63}, {"charges": "0/−2", "above_valence_edge_in_hse06_ev": 6.56, "below_conduction_edge_in_hse06_ev": 0.95, "above_valence_edge_in_r2scan_ev": 5.63}], "vertical_levels": [{"from_charge": "+2", "to_charge": "+1", "above_valence_edge_in_hse06_ev": 5.08, "below_conduction_edge_in_hse06_ev": 2.43}, {"from_charge": "+1", "to_charge": "+2", "above_valence_edge_in_hse06_ev": 1.05, "below_conduction_edge_in_hse06_ev": 6.46}, {"from_charge": "+1", "to_charge": "0", "above_valence_edge_in_hse06_ev": 5.41, "below_conduction_edge_in_hse06_ev": 2.11}, {"from_charge": "0", "to_charge": "+1", "above_valence_edge_in_hse06_ev": 2.91, "below_conduction_edge_in_hse06_ev": 4.6}, {"from_charge": "0", "to_charge": "−1", "above_valence_edge_in_hse06_ev": 7.98, "below_conduction_edge_in_hse06_ev": -0.47, "notes_on_hse06": ["Here it lies within the conduction band."]}, {"from_charge": "−1", "to_charge": "0", "above_valence_edge_in_hse06_ev": 4.37, "below_conduction_edge_in_hse06_ev": 3.14}, {"from_charge": "−1", "to_charge": "−2", "above_valence_edge_in_hse06_ev": 8.26, "below_conduction_edge_in_hse06_ev": -0.75, "notes_on_hse06": ["Here it lies within the conduction band."]}, {"from_charge": "−2", "to_charge": "−1", "above_valence_edge_in_hse06_ev": 4.83, "below_conduction_edge_in_hse06_ev": 2.68}], "u_by_charge_in_hse06_ev": {"+1": 1.35, "0": 2.55, "−1": -0.16}, "states_in_hse06": [{"charge": "+2", "unpaired_electrons": 0, "carriers": "on or beside the defect", "lowest_of_the_charges_tried_at_fermi_levels": "below 2.74 eV", "formation_energy_in_r2scan_ev": 2.58, "correction_included_in_hse06_ev": 1.7, "bonds_of_the_added_Si": "O at 1.60, O at 1.61, Si at 2.38, Si at 2.47 Å", "new_bonds_between_anions": ["O17–Si108 at 1.60 Å", "O66–Si108 at 1.61 Å"], "unpaired_electrons_tried_in_either_method": [0, 2], "starts": {"HSE06": 1, "r²SCAN": 15}, "largest_force_ev_per_angstrom": 0.048, "relaxed_positions_of_atoms_that_moved_over_0.15_angstrom": {"O1": [4.09, 2.31, 1.51], "O4": [0.56, 3.27, 7.68], "O5": [8.19, 8.56, 2.16], "O7": [8.82, 4.25, 11.39], "O8": [10.95, 3.33, 10.01], "O12": [7.69, 1.68, 7.54], "O13": [9.08, 6.52, 0.93], "O15": [5.65, 7.25, 11.32], "O17": [6.85, 1.35, 10.74], "O18": [3.84, 5.22, 0.3], "O19": [8.07, 5.35, 6.2], "O21": [2.87, 0.48, 0.09], "O22": [3.96, 6.71, 4.8], "O23": [1.52, 3.17, 2.65], "O24": [9.38, 1.7, 11.44], "O25": [4.22, -0.09, 2.62], "O26": [9.84, 4.27, 7.82], "O28": [9.55, 2.19, 5.72], "O29": [3.09, 2.87, 7.43], "O30": [10.25, 1.69, 8.18], "O31": [2.77, 7.65, 7.84], "O32": [7.66, 5.96, 10.32], "O33": [2.1, 5.27, 6.98], "O34": [10.34, 9.47, 10.97], "O35": [11.07, 3.37, 1.03], "O40": [3.01, 9.93, 10.36], "O41": [8.57, 11.07, 10.01], "O43": [4.94, 6.43, 2.32], "O48": [3.62, 4.51, 3.58], "O49": [10.84, 8.39, 1.73], "O50": [6.39, 5.02, 12.39], "O51": [2.67, 8.9, 5.55], "O52": [0.78, 6.45, 8.94], "O53": [0.58, 7.79, 11.26], "O54": [0.91, 10.07, 0.46], "O57": [11.62, 7.23, 4.87], "O58": [6.13, 5.31, 4.31], "O59": [8.07, 10.9, 0.99], "O60": [7.91, 8.53, 10.53], "O64": [5.09, 1.25, 6.83], "O65": [3.54, 1.98, 4.0], "O66": [5.28, 2.74, 8.91], "O67": [4.56, 8.96, 3.73], "O69": [9.48, 9.12, 8.5], "Si72": [8.22, 0.6, 11.1], "Si75": [7.06, 4.37, 11.09], "Si79": [11.56, 8.89, 0.36], "Si80": [9.19, 1.31, 7.03], "Si81": [6.54, 1.78, 6.4], "Si83": [10.17, 3.07, 11.38], "Si84": [9.09, 9.55, 9.99], "Si85": [6.75, 7.48, 10.18], "Si86": [10.87, 3.16, 8.39], "Si87": [3.66, 1.89, 0.02], "Si91": [4.67, 5.71, 3.77], "Si97": [7.23, 4.46, 5.11], "Si99": [9.15, 5.91, 11.17], "Si100": [2.6, 3.3, 3.87], "Si103": [4.2, 1.91, 8.0], "Si104": [9.46, 7.61, 2.1], "Si105": [5.17, 5.94, 0.83], "Si107": [1.85, 3.69, 6.81], "Si108": [5.7, 2.42, 10.43]}}, {"charge": "+1", "unpaired_electrons": 1, "carriers": "on or beside the defect", "lowest_of_the_charges_tried_at_fermi_levels": "above 2.74 eV and below 4.09 eV", "formation_energy_in_r2scan_ev": 4.33, "correction_included_in_hse06_ev": 0.46, "bonds_of_the_added_Si": "O at 1.62, O at 1.63, Si at 2.36, Si at 2.46 Å", "new_bonds_between_anions": ["O17–Si108 at 1.62 Å", "O66–Si108 at 1.63 Å"], "atoms_with_most_spin": [{"atom": "Si75", "spin": 0.57, "from_the_added_atom_angstrom": 2.5, "bonds": "O at 1.60, O at 1.88, Si at 2.46 Å"}, {"atom": "Si108", "spin": 0.16}], "unpaired_electrons_tried_in_either_method": [1, 3], "starts": {"HSE06": 1, "r²SCAN": 18}, "largest_force_ev_per_angstrom": 0.01, "relaxed_positions_of_atoms_that_moved_over_0.15_angstrom": {"O1": [3.94, 2.25, 1.54], "O2": [5.78, 9.7, 1.49], "O4": [0.64, 3.16, 7.75], "O5": [8.02, 8.47, 2.22], "O7": [8.84, 4.21, 11.44], "O8": [10.96, 3.21, 10.02], "O10": [8.27, 3.84, 4.04], "O11": [1.43, 5.16, 11.32], "O12": [7.71, 1.68, 7.51], "O13": [9.05, 6.53, 0.9], "O15": [5.81, 7.23, 11.29], "O17": [6.92, 1.02, 10.59], "O18": [4.09, 5.08, 0.22], "O19": [8.12, 5.35, 6.21], "O20": [9.32, 11.17, 6.75], "O21": [2.74, 0.43, 0.11], "O22": [3.95, 6.71, 4.74], "O24": [9.35, 1.74, 11.57], "O25": [4.07, -0.13, 2.67], "O26": [9.95, 4.24, 7.8], "O28": [9.52, 2.21, 5.68], "O29": [3.22, 3.07, 7.61], "O30": [10.28, 1.65, 8.1], "O32": [7.98, 6.28, 10.08], "O33": [1.93, 5.34, 7.12], "O34": [10.45, 9.01, 10.79], "O35": [11.17, 3.33, 1.02], "O36": [10.63, 5.84, 10.63], "O38": [6.01, 1.59, 2.94], "O40": [2.97, 9.93, 10.31], "O41": [9.06, 11.1, 10.13], "O43": [4.97, 6.41, 2.26], "O48": [3.7, 4.48, 3.58], "O49": [10.66, 8.5, 1.77], "O50": [6.6, 5.07, 12.48], "O51": [2.66, 8.89, 5.53], "O52": [0.85, 6.59, 9.21], "O53": [0.64, 7.55, 11.71], "O58": [6.16, 5.38, 4.32], "O59": [8.16, 10.82, 1.03], "O60": [7.8, 8.83, 10.49], "O64": [5.09, 1.38, 6.94], "O66": [5.36, 2.7, 9.15], "O67": [4.55, 8.93, 3.7], "O69": [9.44, 9.14, 8.43], "O71": [2.92, 3.12, 10.78], "Si72": [8.35, 0.52, 11.15], "Si73": [0.45, 6.29, 10.73], "Si75": [7.19, 3.62, 12.11], "Si79": [11.53, 8.73, 0.42], "Si80": [9.2, 1.3, 6.98], "Si81": [6.52, 1.83, 6.42], "Si84": [9.19, 9.51, 9.96], "Si85": [6.9, 7.53, 10.13], "Si86": [10.92, 3.09, 8.4], "Si87": [3.67, 1.75, 0.02], "Si91": [4.7, 5.72, 3.72], "Si97": [7.25, 4.51, 5.11], "Si99": [9.12, 5.87, 11.13], "Si101": [2.21, 6.28, 8.39], "Si102": [2.92, 4.74, 10.82], "Si104": [9.35, 7.59, 2.09], "Si105": [5.34, 5.91, 0.77], "Si107": [1.91, 3.74, 6.94], "Si108": [5.81, 2.2, 10.64]}}, {"charge": "0", "unpaired_electrons": 0, "carriers": "on or beside the defect", "lowest_of_the_charges_tried_at_fermi_levels": "above 4.09 eV and below 6.56 eV", "formation_energy_in_r2scan_ev": 7.59, "bonds_of_the_added_Si": "O at 1.65, O at 1.66, Si at 2.35, Si at 2.46 Å", "new_bonds_between_anions": ["O17–Si108 at 1.65 Å", "O66–Si108 at 1.66 Å"], "unpaired_electrons_tried_in_either_method": [0, 2], "starts": {"HSE06": 1, "r²SCAN": 23}, "largest_force_ev_per_angstrom": 0.012, "relaxed_positions_of_atoms_that_moved_over_0.15_angstrom": {"O1": [3.98, 2.23, 1.57], "O2": [5.79, 9.72, 1.5], "O4": [0.67, 3.19, 7.73], "O5": [8.05, 8.5, 2.15], "O7": [8.95, 4.22, 11.35], "O11": [1.39, 5.21, 11.29], "O12": [7.76, 1.7, 7.54], "O13": [9.06, 6.5, 0.88], "O15": [5.79, 7.23, 11.32], "O17": [6.92, 1.14, 10.6], "O18": [4.02, 5.14, 0.27], "O21": [2.73, 0.45, 0.15], "O22": [3.99, 6.7, 4.79], "O24": [9.45, 1.71, 11.5], "O25": [4.05, -0.15, 2.71], "O26": [9.96, 4.23, 7.81], "O27": [1.83, 3.51, 5.32], "O28": [9.58, 2.18, 5.7], "O29": [3.24, 3.04, 7.52], "O30": [10.34, 1.66, 8.13], "O31": [2.79, 7.69, 7.85], "O32": [7.95, 6.29, 10.08], "O33": [2.0, 5.34, 7.09], "O34": [10.41, 9.13, 10.86], "O35": [11.2, 3.33, 1.01], "O36": [10.61, 5.99, 10.53], "O38": [5.98, 1.54, 3.08], "O41": [8.94, 11.13, 10.08], "O43": [4.95, 6.44, 2.29], "O48": [3.7, 4.48, 3.59], "O49": [10.7, 8.45, 1.79], "O50": [6.55, 5.07, 12.54], "O51": [2.68, 8.88, 5.53], "O52": [0.88, 6.6, 9.14], "O53": [0.66, 7.63, 11.61], "O58": [6.17, 5.34, 4.33], "O59": [8.14, 10.88, 1.01], "O60": [7.77, 8.83, 10.53], "O64": [5.13, 1.32, 6.98], "O66": [5.32, 2.75, 9.13], "O67": [4.57, 8.92, 3.7], "O69": [9.44, 9.11, 8.48], "O71": [2.88, 3.15, 10.86], "Si72": [8.33, 0.6, 11.12], "Si73": [0.44, 6.35, 10.66], "Si75": [7.08, 3.51, 12.44], "Si79": [11.53, 8.77, 0.43], "Si84": [9.13, 9.54, 10.0], "Si85": [6.88, 7.52, 10.16], "Si87": [3.7, 1.76, 0.03], "Si91": [4.71, 5.72, 3.74], "Si95": [4.39, 1.39, 2.88], "Si102": [2.88, 4.76, 10.86], "Si105": [5.32, 5.91, 0.8], "Si108": [5.81, 2.37, 10.67]}}, {"charge": "−1", "unpaired_electrons": 1, "carriers": "on or beside the defect", "formation_energy_in_r2scan_ev": 13.22, "correction_included_in_hse06_ev": 0.31, "bonds_of_the_added_Si": "Si at 2.25, Si at 2.26 Å", "atoms_with_most_spin": [{"atom": "Si108", "spin": 0.61}], "unpaired_electrons_tried_in_either_method": [1], "starts": {"HSE06": 2, "r²SCAN": 20}, "largest_force_ev_per_angstrom": 0.025, "relaxed_positions_of_atoms_that_moved_over_0.15_angstrom": {"O1": [3.79, 2.3, 1.59], "O17": [7.59, 2.19, 10.62], "O21": [2.09, 0.58, 0.36], "O22": [4.13, 6.68, 4.41], "O25": [4.26, -0.11, 2.63], "O28": [9.85, 2.01, 5.6], "O29": [3.51, 3.07, 7.4], "O40": [2.71, 10.18, 10.31], "O45": [3.45, 0.85, 8.73], "O67": [4.46, 9.01, 3.67], "Si75": [6.0, 2.65, 10.75], "Si87": [3.32, 1.66, 0.13], "Si108": [5.12, 0.61, 11.14]}}, {"charge": "−2", "unpaired_electrons": 0, "lowest_of_the_charges_tried_at_fermi_levels": "above 6.56 eV", "formation_energy_in_r2scan_ev": 18.85, "correction_included_in_hse06_ev": 1.44, "bonds_of_the_added_Si": "Si at 2.21, Si at 2.25, Si at 2.38 Å", "other_minima": [{"uncorrected_energy_over_this_in_hse06_ev": 0.22, "unpaired_electrons": 0}], "unpaired_electrons_tried_in_either_method": [0], "starts": {"HSE06": 2, "r²SCAN": 14}, "largest_force_ev_per_angstrom": 0.015, "relaxed_positions_of_atoms_that_moved_over_0.15_angstrom": {"O1": [3.83, 2.34, 1.51], "O4": [0.97, 3.03, 7.89], "O7": [9.29, 4.24, 11.55], "O9": [3.24, 9.52, 1.18], "O12": [8.02, 1.95, 7.39], "O17": [7.7, 2.29, 10.77], "O21": [2.16, 0.6, 0.3], "O22": [4.14, 6.7, 4.36], "O23": [1.61, 3.29, 3.02], "O24": [9.9, 1.59, 11.65], "O26": [10.28, 4.13, 7.71], "O27": [2.15, 3.13, 5.55], "O28": [9.94, 2.02, 5.61], "O29": [3.62, 3.1, 7.85], "O31": [2.68, 7.57, 7.83], "O33": [2.24, 5.15, 7.02], "O35": [11.58, 3.28, 1.01], "O40": [2.67, 10.18, 10.23], "O42": [2.22, 10.1, 7.64], "O45": [3.25, 0.78, 8.39], "O50": [6.09, 4.24, 11.61], "O55": [4.69, 9.83, 8.4], "O59": [7.94, 11.23, 1.03], "O61": [6.9, 0.88, 5.29], "O64": [5.45, 1.26, 7.4], "O65": [3.62, 1.77, 3.99], "O66": [5.71, 3.23, 9.13], "O67": [4.41, 9.06, 3.62], "Si72": [8.45, 0.94, 11.21], "Si75": [6.12, 2.83, 10.65], "Si82": [3.28, 10.62, 8.76], "Si87": [3.34, 1.74, 0.02], "Si89": [1.96, 8.71, 6.93], "Si95": [4.5, 1.47, 2.67], "Si100": [2.82, 3.16, 4.09], "Si103": [4.55, 1.93, 8.65], "Si107": [2.3, 3.52, 7.1], "Si108": [5.05, 0.85, 10.7]}}], "notes_on_the_results": {"warnings": ["HSE06 often shares a hole between two O in silica, as at five of our six sites of Al there, where spin resonance finds it on one."]}}